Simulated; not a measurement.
{"material": "amorphous Sn₃₁Zn₃₀Si₂₄Ga₁₅ oxide", "nominal_atomic_percent": {"Ga": 5.71, "O": 61.9, "Si": 9.14, "Sn": 11.81, "Zn": 11.43}, "how_its_cells_were_made": "The learned potential PET-MAD-S 1.6 cooled 6 melts of about 102 atoms (starting temperature 3300 to 4300 K) at 73 to 94 K/ps, with its pressure corrected to DFT's, to 45% of their starting temperature, and then to 300 K in a few ps. VASP, in r²SCAN+rVV10 without spin, then relaxed each glass's atoms and volume at 0 K. Springs kept the hot anions from pairing. So fast a quench leaves more disorder than a real glass has, and the composition may really crystallise or unmix.", "cell": "Number 1 of 6. One cell's values scatter about the glass's.", "atoms_in_the_cell": {"Ga": 6, "O": 62, "Si": 9, "Sn": 12, "Zn": 11}, "structure": {"method": "A learned potential's quench, last relaxed in r²SCAN+rVV10 by our DFT code.", "cubic_cell_side_angstrom": 10.839, "positions_angstrom": {"Ga": [[2.45, 0.07, 10.38], [6.85, 8.26, 9.97], [6.61, 10.67, 5.55], [8.29, 10.59, 9.38], [2.47, 5.34, 0.63], [3.28, 7.13, 4.86]], "O": [[1.46, 9.83, 3.44], [5.8, 2.63, 9.79], [3.74, 8.02, 3.27], [9.9, 2.89, 1.35], [6.12, 6.69, 3.15], [3.61, 6.8, 10.65], [9.64, 10.75, 2.68], [9.16, 7.25, 3.48], [0.39, 4.73, 4.07], [0.9, 7.82, 10.09], [3.81, 0.96, 9.53], [7.28, 4.05, 8.1], [1.04, 5.06, 10.32], [1.28, 10.24, 9.14], [7.21, 1.58, 6.0], [3.66, 5.27, 4.56], [2.84, 8.3, 8.32], [2.07, 3.32, 5.7], [6.58, 7.02, 0.49], [9.35, 10.51, 7.86], [0.28, 8.12, 7.66], [5.83, 7.56, 8.61], [7.11, 4.54, 2.21], [7.47, 9.25, 6.43], [9.52, 6.07, 1.05], [6.06, 3.95, 5.03], [1.79, 4.11, 1.88], [9.39, 10.8, 0.04], [7.96, 2.43, 3.7], [9.27, 5.61, 9.34], [8.0, 1.59, 8.88], [1.92, 2.63, 8.1], [8.03, 3.59, 10.65], [5.1, 9.28, 1.49], [4.26, 2.66, 7.06], [6.82, 1.18, 1.25], [3.37, 3.59, 10.83], [1.51, 6.87, 1.7], [4.09, 0.01, 4.17], [8.59, 8.46, 9.29], [1.78, 1.92, 3.29], [7.16, 10.09, 3.95], [10.66, 8.8, 1.26], [4.09, 3.11, 3.07], [1.38, 7.32, 4.6], [8.09, 8.96, 1.5], [4.42, 6.94, 6.38], [8.59, 3.9, 5.79], [2.41, 9.33, 0.81], [10.79, 4.52, 7.35], [2.64, 0.72, 6.31], [4.12, 5.49, 1.83], [2.55, 9.16, 5.66], [10.58, 2.1, 6.73], [10.45, 2.82, 9.38], [10.43, 9.24, 5.28], [4.07, 4.89, 8.24], [3.86, 0.66, 1.32], [1.42, 1.2, 0.59], [6.6, 10.1, 9.92], [8.56, 6.86, 6.64], [5.0, 10.12, 6.4]], "Si": [[1.13, 8.92, 4.78], [2.74, 2.26, 6.67], [7.41, 2.98, 5.1], [3.6, 10.44, 5.65], [1.33, 8.69, 8.72], [0.32, 3.04, 7.95], [9.43, 9.84, 1.36], [7.3, 2.99, 9.32], [1.24, 8.18, 0.82]], "Sn": [[4.81, 7.3, 1.57], [2.83, 2.37, 1.53], [10.09, 4.42, 10.78], [8.83, 5.15, 7.48], [7.92, 2.74, 1.73], [3.98, 2.98, 9.09], [2.2, 3.92, 3.82], [7.88, 6.62, 2.08], [5.32, 4.71, 3.23], [3.43, 9.93, 2.55], [9.29, 8.65, 7.14], [4.01, 6.81, 8.68]], "Zn": [[10.51, 1.52, 10.82], [8.87, 1.35, 7.09], [6.67, 10.31, 2.14], [10.52, 3.68, 5.42], [5.46, 0.71, 10.66], [8.82, 9.11, 4.02], [4.62, 4.68, 6.34], [0.1, 6.43, 3.19], [0.44, 0.72, 3.0], [5.91, 8.17, 6.73], [9.82, 7.24, 10.16]]}}, "density": {"method": "The volume that VASP's r²SCAN+rVV10 gave after the learned potential's quench.", "known_error": "It was 4% from the measured density (root mean square) in 45 oxide glasses and dense films.", "g_per_cm3": 4.96}, "thermal_conductivity": {"method": "Calculated by the harmonic theory of Allen and Feldman, in r²SCAN+rVV10 without spin, by our plane-wave PAW DFT code. That relaxed the cell's atoms again at its volume, to 0.003 eV/Å, and found its force constants by perturbation theory, at 500 eV and Γ. They were interpolated to 4×4×4 wavevectors, with the long-ranged forces of the Born charges. A mode's diffusivity sums its couplings to the others by the heat flux, and we gave that sum's delta function a Gaussian's standard deviation of 1.2 meV, which is four spacings of the lower half of the modes. The modes have Bose–Einstein statistics, and the structure is frozen at every temperature. Anharmonicity, the long free paths of sound waves, any electrons' heat and a film's interfaces are left out.", "known_error": "It usually reads low, and it failed its check on films. For about 55 bulk oxide glasses at room temperature, it gave a median 0.8 of the measured value, and 0.65 to 1.1 for eight in ten. About a quarter of those were measured as diffusivities, which we multiplied by our own heat capacities. For 19 oxide and nitride films the median was 0.8 too, but that range was 0.5 to 1.6, and it predicted the changes between one laboratory's films no better than assuming none. In–Zn and In–Ga–Zn oxides read 0.45 to 0.75, and no oxide of Hf or Zr could be checked. Other temperatures are nearly unchecked, and the cold values can be much lower still, as Si₃N₄'s was at 100 K.", "at_300_k_w_per_m_k": 0.66, "along_x_y_and_z_at_300_k_w_per_m_k": [0.653, 0.682, 0.644], "by_temperature_w_per_m_k": {"100 K": 0.378, "150 K": 0.494, "200 K": 0.57, "250 K": 0.623, "300 K": 0.66, "400 K": 0.706, "500 K": 0.733, "600 K": 0.749}}, "dielectric_response": {"method": "Perturbation theory in r²SCAN+rVV10 by our DFT code, on a shifted 2×2×2 mesh, with the ions' part from the harmonic modes at Γ. One soft mode can dominate that part in a cell.", "known_error": "These weren't themselves checked against measurements. In 356 oxide cells both constants were a median 2% above those of a method in VASP, whose static constant erred by about 25% against measured oxides. That one was 1.6 to 1.8 times too high for five of nine films with much La or Zr, and only 0.4 to 0.6 of the four highest measured constants, those of Nb₂O₅, SrTa₂O₆, LaLuO₃ and a bismuth borate.", "electronic_dielectric_constant": 3.42, "static_dielectric_constant": 9.84, "mean_born_charges_e": {"Ga": 2.96, "O": -1.9, "Si": 3.3, "Sn": 3.88, "Zn": 2.15}}, "run_times": ["r²SCAN+rVV10 relaxation, perturbation theory with a field and Allen–Feldman sums in our DFT code (100 atoms): 546 s on 16 vCPUs (AMD EPYC)."]}